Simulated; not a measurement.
{"formula": "Ag6MgF8", "space_group": "R-3", "property": "lattice thermal conductivity", "of": {"temperature_K": 600}, "method": {"name": "the phonons' Boltzmann equation with three-phonon, four-phonon and isotope scattering, and wave-like tunnelling between branches, on forces from r²SCAN", "program": "The DFT code, phono3py 4.13 and FourPhonon 1.3, with our own scripts for the force constants", "known_error": "In our tests near 300 K, some in PBEsol, crystals that were too anharmonic for this method or had imaginary modes came out at 0.3 to 4 times the measured value."}, "notes": ["The crystal is taken as perfectly ordered, and any mixing of its elements on one kind of site, as in a solid solution, would usually lower the conductivity, and greatly if their masses differ widely.", "An element's sites are numbered in the order in which the structure lists them.", "Wavevectors q are in the reciprocal axes of the conventional cell.", "The remaining notes are on the crystal's structure and ground state.", "r²SCAN puts Cu's and Ag's filled d levels too high, so such a compound's gap is typically 1 to 2 eV too narrow, and can close."], "caution": "Some of these results are doubtful; see the notes after them.", "structure": {"cell": {"a": 7.069, "c": 14.085}, "sites": [["Ag", "18f", 0.0004, 0.4228, 0.9063], ["Mg", "3a", 0, 0, 0], ["F", "6c", 0, 0, 0.3508], ["F", "18f", 0.0296, 0.7875, 0.9191]], "relaxed_in": "r²SCAN", "starting_structure": "a calculated one from the Alexandria database"}, "values": {"conductivity_W_per_m_K": null}, "ground_state": {"method": "r²SCAN", "program": "dft", "energy_above_hull_meV_per_atom": 24, "magnetic_order": "none"}, "notes_on_the_results": {"notes": ["The conductivity isn't settled, since in displacements as large as thermal motion's at 600 K the cubic forces are 43.1% of the harmonic ones, and we trust force constants of the lattice at rest only up to 30%. The fitted force constants give no imaginary phonon.", "Its phonons' widths are on average 38.8% of their frequencies, counting none as over 100%, where we trust this perturbation theory only up to 8%. Without four-phonon scattering, whose calculated rates are unsure once they are so high, the mean width would be 23.5%. The solution itself came to 0.59 W/(m K), as a mean over directions. That and the figures below may be far off, and count as no values. In our tests, crystals that were too anharmonic mostly came out at 0.4 to 0.9 times their measured conductivities, but CuI at 4 times. The force constants were fitted to the forces in 92 randomly displaced supercells, with Born charges found by perturbation theory with r²SCAN.", "By direction, the solution came to 0.58 W/(m K) in the plane of a and b, and 0.60 along c.", "The heat capacity is 2.99 MJ/(m³ K). In displacements as large as classical thermal motion's, the cubic forces are 43% of the harmonic ones. The strongest bonds set that figure, which says little of a loosely held atom. Over all the modes, most of which carry little heat, the phonons' widths are on average 38.8% of their frequencies, and would be 23.5% without four-phonon scattering. Four-phonon collisions make 39% of the scattering of those that carry the heat.", "Half of the heat is carried by phonons below 36 cm⁻¹, and nine tenths below 236, in a spectrum that reaches 470 and whose widest gap runs from 341 to 415. Half is carried by free paths of over 0.67 nm, in modes that hold 1.4% of the heat capacity. Half is carried by phonons that are faster than 1.4 km/s, and half by those that live longer than 0.51 ps. These medians follow whichever modes still carry the heat, so more scattering can raise them.", "By frequency, in steps of 50 cm⁻¹ from zero, the shares of the heat are 58, 15, 7, 7, 5, 4 and 3%, with 3% above 350. By branch, counted from the lowest at each wavevector, the first 6 carry 22, 23, 10, 2, 1 and 1%, and the other 39 together 41%.", "These are the 8 modes with the largest shares of the heat on this mesh of 441 wavevectors, each with its number of equivalent wavevectors, its frequency, speed and lifetime, and their joint share: branch 3 at q = (1/7, 0, 0), ×6, 29 cm⁻¹, 3.4 km/s, 1.3 ps, 6.0%; branch 2 at q = (1/7, 0, 0), ×6, 15 cm⁻¹, 2.1 km/s, 3.2 ps, 5.8%; branch 1 at q = (1/7, 0, 0), ×6, 11 cm⁻¹, 1.8 km/s, 4.3 ps, 5.6%; branch 1 at q = (1/7, 0, 1/3), ×6, 18 cm⁻¹, 1.7 km/s, 2.6 ps, 2.8%; branch 2 at q = (1/7, 0, 1/3), ×6, 20 cm⁻¹, 1.9 km/s, 1.9 ps, 2.5%; branch 3 at q = (0, 0, 1/3), ×2, 31 cm⁻¹, 3.7 km/s, 1.1 ps, 2.4%; branch 2 at q = (0, 1/7, 1/3), ×6, 18 cm⁻¹, 1.7 km/s, 2.2 ps, 2.4%; branch 2 at q = (1/7, 1/7, 0), ×6, 25 cm⁻¹, 1.9 km/s, 1.4 ps, 1.7%. The modes nearest Γ also stand for the longer waves that the mesh misses, so their shares, and those of the lowest frequencies, depend on the mesh. The four-phonon rates are sampled at random, so the lifetime and share of a mode that is scattered mostly that way can be far off.", "It would be 14% higher without four-phonon scattering, the same with one isotope of each element, and the same by relaxation times. Tunnelling between modes gives 80% of it, or 0.47 W/(m K), which is left out of the shares of the heat above. Our own correction for the longest sound waves, which phono3py's mesh samples poorly, gives 3% of the conductivity. In grains of 100 nm, whose walls scatter every phonon, it is 0.59 W/(m K), or 100% as much. That includes 0.47 W/(m K) of tunnelling, which was calculated again with the walls' scattering added to the modes' widths. Of the heat in those grains, tunnelling aside, half is carried below 37 cm⁻¹ and nine tenths below 238, and the lowest three branches carry 54%. With tunnelling, the conductivity within such a grain is 0.58 W/(m K) along a, 0.58 along b and 0.60 along c. Tunnelling isn't calculated again for the mean values without four-phonon scattering and with one isotope of each element, but is held at 0.47 W/(m K).", "By the fitted force constants, the lowest optical mode at Γ is 41 cm⁻¹, moving the atoms mostly perpendicular to c, with 87% of its kinetic energy on Ag and 13% on F (11% on F1); and the lowest mode of the waves that double the cell, at q = (1/2, 0, 1/2), is 36 cm⁻¹, with 89% of its kinetic energy on Ag. Under 40 cm⁻¹ the fit can be off by tens of cm⁻¹, and can hide a weak instability. A mode can be low because its atoms are heavy, so these shares needn't show which atom is held most loosely.", "At 600 K its phonons are strongly damped. Heat then also shifts their frequencies, which is left out, and can change the value by a third or more.", "A separate calculation of its harmonic spectrum, by frozen waves, found no imaginary mode at its own wavevectors."]}, "run_times": {"this_property": ["Drawing of randomly displaced supercells: 1 s on 4 vCPUs (AMD EPYC).", "r²SCAN single point, 94 runs: from 9 s (45 atoms, 12 k-points) to 30 s (75 atoms, 16 k-points) on 16 vCPUs (AMD EPYC), summing to 26 min.", "r²SCAN single point, 2 runs (45 atoms, 9 k-points): 26 to 27 s each on 4 vCPUs (AMD EPYC).", "r²SCAN DFPT permittivity and Born charges with their ground state (15 atoms, 5×5×5 k-mesh, further k-points of its own for the field's response): 70 s on 16 vCPUs (AMD EPYC).", "phono3py and FourPhonon, phonon Boltzmann transport with three-phonon scattering and randomly sampled four-phonon processes, after a fit of force constants to given forces (15 atoms, 441 three-phonon q-points): 4.6 min on 16 vCPUs (AMD EPYC).", "Together these used 8.5 vCPU-hours."]}}